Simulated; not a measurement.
{"formula": "La5ScZn6", "space_group": "Immm", "property": "relaxed structure and formation energy", "method": {"name": "r²SCAN", "program": "dft", "known_error": "On alloys and other crystals with few anions or none in our tests, it missed measured formation enthalpies by 0.05 eV per atom and volumes by 1.5% on average. Its competing phases and elements may have used any of our builds. Put on one zero, their energies agreed within 0.13 meV per atom in nine of ten, but about one magnetic run in fifty ended in another state."}, "notes": ["A learned potential took the relaxation's first steps, and DFT finished it. No distortion of lower symmetry was looked for, except any that an order of spins or orbitals brings, so the crystal may be unstable against one.", "The hull is built from a list of measured and predicted phases of these elements, in the same method. Most of those were relaxed by a learned potential and then loosely by DFT, which in a few left the potential's cell as it was.", "In our tests the cohesive energies of 22 transition metals missed by 0.4 eV per atom on average, and a compound carries its elements' errors in proportion.", "The states at the Fermi level are averaged over about 0.1 eV.", "A label such as La1 counts that element's sites, in the structure's order.", "The formation energy is relative to double hcp La, hcp Sc (ferromagnetic in r²SCAN, unlike the real metal; the moments lower that metal by about 40 meV per Sc atom) and hcp Zn.", "Our list of phases has no other structure of this formula, so none was compared."], "values": {"formation_energy_eV_per_atom": -0.314, "energy_above_hull_meV_per_atom": 27, "cohesive_energy_eV_per_atom": 3.02, "band_gap_eV": 0.0, "states_at_fermi_level_per_eV_per_atom": 1.08, "unenhanced_sommerfeld_coefficient_mJ_per_K2_per_mol_of_atoms": 2.54, "density_g_per_cm3": 6.29, "volume_Å3_per_atom": 24.89, "magnetic_order": "none", "dimensions_of_bonding": 3, "is_polar": false, "nearest_neighbours_Å": {"Sc–Zn": 2.9, "La–Zn": 3.08}, "neighbours": {"La1": "8 Zn (4 at 3.15 and 4 at 3.39 Å), 4 La at 3.63 Å and 2 Sc at 3.68 Å", "La2": "8 Zn (4 at 3.08, 2 at 3.17 and 2 at 3.36 Å), 4 La (2 at 3.60 and 2 at 3.69 Å) and 2 Sc at 3.80 Å", "La3": "8 Zn (4 at 3.30, 2 at 3.33 and 2 at 3.36 Å) and 6 La (2 at 3.60, 2 at 3.63 and 2 at 3.69 Å)", "Sc": "8 Zn (4 at 2.90 and 4 at 2.98 Å) and 6 La (2 at 3.68 and 4 at 3.80 Å)", "Zn1": "2 Sc at 2.98 Å, 1 Zn at 2.99 Å and 6 La (2 at 3.17, 2 at 3.36 and 2 at 3.39 Å)", "Zn2": "1 Sc at 2.90 Å, 7 La at 3.08 to 3.36 Å and 1 Zn at 3.28 Å"}, "lowest_mixture_of_other_formulas": [{"formula": "LaZn", "space_group": "Pm-3m", "share_of_atoms": 0.833, "formation_energy_eV_per_atom": -0.329, "structure_is_from": "the Materials Project"}, {"formula": "ScZn", "space_group": "Pm-3m", "share_of_atoms": 0.167, "formation_energy_eV_per_atom": -0.407, "structure_is_from": "the Materials Project"}], "energy_above_that_mixture_meV_per_atom": 27}, "structure": {"cell": {"a": 5.164, "b": 7.368, "c": 15.697}, "sites": [["La", "2a", 0, 0, 0], ["La", "4i", 0, 0, 0.3222], ["La", "4j", 0.5, 0, 0.1628], ["Sc", "2d", 0.5, 0, 0.5], ["Zn", "4h", 0, 0.2029, 0.5], ["Zn", "8l", 0, 0.2776, 0.1526]], "relaxed_in": "r²SCAN", "before_relaxation": {"source": "a calculated one from the Alexandria database", "space_group": "Immm", "cell": {"a": 5.187, "b": 7.404, "c": 15.724}, "sites": [["La", "2a", 0, 0, 0], ["La", "4i", 0, 0, 0.3253], ["La", "4j", 0.5, 0, 0.1639], ["Sc", "2d", 0.5, 0, 0.5], ["Zn", "4h", 0, 0.2109, 0.5], ["Zn", "8l", 0, 0.2716, 0.1545]]}}, "notes_on_the_results": {"notes": ["No lower state came from starting with parallel or opposed spins."]}, "run_times": {"relaxation_and_ground_state": ["The learned potential PET-MAD, first guess at the structure, which DFT may not use (12 atoms): 14 s on 4 vCPUs (AMD EPYC).", "r²SCAN single point, 3 runs (12 atoms): from 18 s (144 k-points, light settings) to 41 s (45 k-points, spin-polarised) on 4 vCPUs, summing to 87 s.", "r²SCAN single point, 17 runs: from 10 s (12 atoms, 144 k-points, spin-polarised, light settings) to 61 s (24 atoms, 120 k-points, spin-polarised, light settings) on 16 vCPUs (AMD EPYC), summing to 6.3 min.", "r²SCAN relaxation (12 atoms, 135 k-points, 5 steps): 12 s on 16 vCPUs (AMD EPYC).", "r²SCAN single point with band energies (12 atoms, 144 k-points, bands at 136 k-points): 19 s on 16 vCPUs (AMD EPYC).", "Together these used 1.9 vCPU-hours."]}}